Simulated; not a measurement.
{"formula": "V3Mn4Fe", "space_group": "P4/mmm", "property": "magnetocrystalline anisotropy and orbital moments", "method": {"name": "r²SCAN with spin–orbit coupling, in the projected form, by second variation, summed by tetrahedra", "program": "dft", "known_error": "On 20 ferromagnetic metals in our tests, given their measured structures and orders, it had the measured easy direction for 16 and the anisotropy constant within a factor of two for 10, but another order can reverse its sign. r²SCAN has no unique form for spins that can tilt. On 60 random magnets with small cells, in the DFT code but with smearing, older PAW data and coarser k-meshes, the spin–orbit part in its multicollinear form, which we trust less, differed from the projected form's by a median of 21%, and had the other sign for 6. In the projected form, second variation came within 10% of self-consistent runs for 56 of the 58 of those that had both."}, "notes": ["The anisotropy is for 0 K, and includes the dipolar energy. We haven't tested the orbital moments against measurements.", "The remaining notes are on the crystal's structure and ground state.", "r²SCAN puts the magnetic metals Cr, Fe and Co too low in energy beside many of their compounds, so one that has been made can seem unstable, most of all where that element is among its competing phases.", "r²SCAN can give a metal moments that are too large, or that the real one lacks, and can choose the wrong order.", "r²SCAN's large moments on V made several metals' volumes over 5% too large in our tests."], "values": {"anisotropy_constant_MJ_per_m3": -0.27, "anisotropy_energy_meV_per_magnetic_atom": -0.022, "easy_plane_at_right_angles_to": "c", "direction_is_clear_of_the_k_point_error": true, "field_that_turns_it_out_of_the_plane_T": 0.92, "spin_magnetisation_T": 0.75, "orbital_moments_μB": {"spins along c": {"V1": -0.024, "V2": -0.022, "Mn1": 0.01, "Mn2": 0.006, "Fe": 0.048}, "spins along a": {"V1": -0.024, "V2": -0.024, "Mn1": 0.009, "Mn2": 0.008, "Fe": 0.047}}}, "structure": {"cell": {"a": 2.984, "c": 11.738}, "sites": [["V", "1a", 0, 0, 0], ["V", "2g", 0, 0, 0.254], ["Mn", "2h", 0.5, 0.5, 0.1255], ["Mn", "2h", 0.5, 0.5, 0.3733], ["Fe", "1b", 0, 0, 0.5]], "relaxed_in": "r²SCAN", "starting_structure": "a calculated one from the Alexandria database"}, "ground_state": {"method": "r²SCAN", "program": "dft", "energy_above_hull_meV_per_atom": 60, "magnetic_order": "ferrimagnetic"}, "notes_on_the_results": {"notes": ["In the calculated order, spins are opposed in all of the Mn2–V2 pairs at 2.53 Å and in all of the Mn1–V1 pairs at 2.57 Å. An element's sites are numbered as they come in the structure. The real crystal's pattern can be another.", "Spin–orbit coupling is added to the collinear state by second variation. In r²SCAN the spin moments within atomic spheres are V1 −1.97, V2 −1.91, Mn1 2.64, Mn2 2.91, Fe 3.03 μB. The magnetic atoms are taken to be those of V1, V2, Mn1, Mn2 and Fe.", "The spins lie in the plane at right angles to c. Along c they cost 0.0224 meV per magnetic atom more, so K = −0.275 MJ/m³, to within about 0.009 from the k-points and how they are summed.", "In meV per magnetic atom, the energy along a less that along c is made of +0.0111 from spin–orbit coupling in second variation with smearing, −0.0006 from removing the smearing and −0.0329 from the dipolar fields between the atoms (without a sample's shape). Half the change in each element's spin–orbit energy is V +0.0013, Mn +0.0069, Fe +0.0030. That splits what two elements cause together equally between them, and would add up to the first part if second order were exact.", "Orbital moments are means over a site's atoms, projected on orthogonalised (Löwdin) atomic orbitals, in second variation, and positive where parallel to the atom's spin.", "As a magnet it has no easy axis, and so no magnetic hardness.", "The dipolar part is summed over the spin density of the run without spin–orbit coupling. It leaves out each atom's field on itself, taking an atom to be all the points that lie nearest to it. With touching spheres as the atoms, it would be −0.0324 meV per magnetic atom, in place of −0.0329.", "In its projected form, r²SCAN sees the spin density only along the direction that is being tested, so a tilt of the spins away from that direction has no exchange field.", "The finest k-mesh has 3,200 points. The directions' energies are summed on it by tetrahedra, which have no smearing but converge more slowly with the k-mesh. The density, the spin and orbital moments and the elements' shares have a Gaussian smearing of 0.1 eV. The PAW data and the cutoff, of 561 eV, are the defaults of the DFT code."]}, "run_times": {"this_property": ["r²SCAN single point (8 atoms, 400 k-points, spin-polarised): 12 s on 4 vCPUs (Intel Xeon).", "NumPy and SciPy, dipolar sum over the spin density: 2 s on 4 vCPUs (Intel Xeon).", "r²SCAN single point with force-theorem magnetic anisotropy, continued from the converged state (8 atoms, 400 k-points, 3,200-point k-mesh for the non-self-consistent bands, spin-polarised): 1.7 min on 4 vCPUs (Intel Xeon).", "Together these used 7.9 vCPU-minutes."]}}